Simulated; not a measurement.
{"formula": "BaGa2Sn2", "space_group": "I4/mmm", "property": "band gap", "method": {"name": "HSE06, without phonons or spin–orbit coupling", "program": "dft", "known_error": "In our tests HSE06 closed several narrow gaps, of up to 0.3 eV, and an optical one of 0.75 eV. A zero can also be false where the real crystal has a lower symmetry."}, "notes": ["The remaining notes are on the crystal's structure and ground state.", "r²SCAN puts grey tin, the reference for Sn, about 0.1 eV per atom too far below white tin, the metal (against the real difference in Mehl et al., arXiv:2010.07168). So a metal's formation energy can be about 0.1 eV too high for each Sn atom, as our fit to measured intermetallics also finds, with a wide scatter. That changes its energy above the hull only where elemental Sn is a competing phase."], "values": {"band_gap_eV": 0.0, "band_gap_with_spin_orbit_eV": null}, "structure": {"cell": {"a": 5.116, "c": 10.574}, "sites": [["Ba", "2a", 0, 0, 0], ["Ga", "4d", 0, 0.5, 0.25], ["Sn", "4e", 0, 0, 0.3625]], "relaxed_in": "r²SCAN", "starting_structure": "a calculated one from the Alexandria database"}, "ground_state": {"method": "r²SCAN", "program": "dft", "energy_above_hull_meV_per_atom": 52, "band_gap_eV": 0.0, "band_gap_with_spin_orbit_eV": 0.0, "magnetic_order": "none"}, "notes_on_the_results": {"notes": ["HSE06 with spin–orbit coupling wasn't run, since so plain a metal would have no gap with it either.", "The remaining notes are on the crystal's structure and ground state.", "Another structure of this formula, one from Alexandria in space group I4/mmm too but with its atoms arranged differently, lies 18 meV per atom below the crystal."]}, "run_times": {"this_property": ["HSE06 single point with band energies (5 atoms, 147 k-points, bands at 7 k-points): 29 s on 16 vCPUs (Intel Xeon)."]}}